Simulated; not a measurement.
{"material": "Hf₄CuSi₄ on 3C-SiC(110)", "family": "contacts to silicon carbide", "design": {"semiconductor": "3C-SiC", "face": "(110)", "contact": "Hf4CuSi4"}, "name": "Hf₄CuSi₄ on 3C-SiC(110)", "semiconductor": "3C-SiC", "semiconductor_face": "(110)", "contact": "Hf4CuSi4", "contact_structure": "relaxed from COD 7213544", "contact_space_group": "C2/m", "spin": "none, so any magnetic order is left out", "terminating_element": null, "segregated_element": null, "method": "Periodic cells of alternating semiconductor and contact, each with two interfaces and its own orientation of the contact, which takes the strain. The learned potential PET-MAD chose each cell's endings and arrangement. Our DFT code then relaxed all but the semiconductor's middle in r²SCAN (PAW, 480 eV). A barrier joins r²SCAN's Fermi level to the bulk's HSE06 band edges through the electrostatic potential in that middle, with spin–orbit coupling in the valence edge. It and the interface energy are means of the cell's two interfaces. The interface energy is against the bulk semiconductor and the strained contact, whose strain energy is the learned potential's, at the chemical potentials given, which are in the middle of any range that is left free, and against the pure element for any added atoms. That with no reservoir has each cell at the potentials that favour it least, of those that the two crystals allow. A relaxation has settled once its forces are under 0.12 eV/Å and the next step promises under 0.03 eV, or once they are under 0.35 eV/Å and two steps have gained under 0.03 eV.", "check_against_measurements": {"summary": "This method failed its comparison with measurements on such contacts. Against 8 published barriers of cleanly laid or reacted contacts on bare 6H-SiC, it was 0.39 eV off (root mean square), and 0.18 eV too high on average. Seven more, on oxygen-covered 3C-SiC, were 0.71 eV too low. Over all 15, the difference between two contacts was 0.51 eV off, which is worse than the 0.41 eV of predicting none, and had the right sign in only 12 of 23 pairs that differ by 0.2 eV or more. Most compounds, and interface energies, are unchecked. The calculated gaps are 0.11 to 0.14 eV under the measured ones in Hara's thesis (Kyoto University). So these values are this method's, and aren't known to be a real contact's.", "properties": {}}, "notes": ["with one cell, the barrier is that of the arrangement found, and another search could give a different one", "every interface is clean and at 0 K; the search lets the outer 3 to 4 Å of each crystal mix, which for a reactive metal can take up most or all of the contact, as that may be only 11 Å thick", "the search is short and can miss the lowest arrangement, and the barriers have no image lowering or band bending", "the k-mesh is shifted to leave out the zone's centre, so states at a band's very edge aren't sampled; a negative barrier means that the Fermi level lies in the band, and its size is rough", "VASP supplied the band edges' small steps from the k-mesh to the true extrema, and the spin–orbit shift"], "caution": "Some of these results are doubtful; see the notes after them.", "electron_barrier_eV": 0.43, "hole_barrier_eV": 1.79, "hse06_band_gap_eV": 2.22, "interface_energy_J_per_m2": 1.6, "interface_energy_with_no_reservoir_J_per_m2": 3.2, "values_are": "means over the cells", "cells_without_a_result": 0, "barrier_standard_error_eV": 0.42, "barrier_standard_error_is": "from the difference between a cell's two interfaces", "chemical_potentials_against_the_elements_eV": {"Si": -0.36, "C": -0.36, "Hf": -0.71, "Cu": -2.86}, "cells": [{"contact_face": "(001)", "contact_strains_percent": [3.9, -4.9], "area_angstrom2": 53.6, "formula": "C48Cu3Hf26Si72", "electron_barrier_eV": 0.43, "hole_barrier_eV": 1.79, "interface_energy_J_per_m2": 1.6, "rough_electron_barriers_at_the_semiconductors_upper_and_lower_faces_from_the_field_in_its_middle_eV": [0.02, 0.85], "k_mesh": [6, 4, 1], "largest_force_eV_per_angstrom": 0.117, "relaxation_settled": true, "thickest_mixed_layer_angstrom": 0.0, "contact_atoms": 53, "contact_atoms_over_3.6_angstrom_from_the_semiconductors": 39, "structure_from_the_learned_potential": {"lattice_angstrom": [[3.079, 4.354, 0.0], [-9.236, 4.354, 0.0], [5.347, 0.292, 35.449]], "species": ["Si", "Hf", "Si", "Hf", "Hf", "Si", "Hf", "Hf", "Si", "Si", "Si", "Hf", "C", "Si", "C", "C", "Si", "C", "Si", "Si", "Si", "C", "Si", "C", "Si", "Si", "C", "C", "Si", "C", "Si", "C", "Si", "C", "Si", "C", "Si", "C", "Si", "C", "Si", "C", "Si", "C", "Si", "C", "Si", "C", "Si", "C", "Si", "C", "Si", "C", "Si", "C", "Si", "C", "Si", "C", "Si", "C", "Si", "C", "Si", "C", "Si", "C", "Si", "C", "Si", "C", "Si", "C", "Si", "C", "Si", "C", "Si", "C", "Si", "C", "Si", "C", "Si", "C", "Si", "C", "Si", "C", "Si", "C", "Si", "Si", "C", "Si", "C", "C", "Si", "C", "C", "Si", "Si", "C", "Si", "C", "C", "Si", "Hf", "Si", "Hf", "Hf", "Hf", "Hf", "Si", "Si", "Si", "Hf", "Si", "Hf", "Si", "Hf", "Si", "Si", "Si", "Hf", "Hf", "Hf", "Hf", "Hf", "Hf", "Si", "Si", "Si", "Cu", "Cu", "Cu", "Si", "Si", "Si", "Hf", "Hf", "Hf", "Hf", "Hf", "Hf", "Si", "Si", "Si"], "cartesian_positions_angstrom": [[0.742, 4.575, -12.477], [-2.127, 4.626, -12.442], [-4.45, 3.058, -12.45], [-0.067, 1.852, -12.418], [-4.183, 7.617, -12.368], [-6.393, 6.013, -12.33], [-2.906, 2.084, -10.629], [2.37, 3.664, -10.542], [-2.731, 6.316, -10.488], [-7.669, 5.239, -10.469], [-0.427, 3.717, -10.36], [-4.922, 4.592, -10.316], [-3.13, 3.23, -8.564], [-4.56, 6.68, -8.471], [-0.009, 3.201, -8.469], [-6.186, 7.628, -8.445], [-1.538, 2.135, -8.426], [-6.111, 3.407, -8.432], [-7.682, 6.499, -8.376], [-4.683, 2.253, -8.365], [-3.09, 4.33, -7.013], [-4.579, 5.491, -6.945], [-0.01, 4.338, -6.962], [-1.553, 5.398, -6.947], [3.068, 4.333, -6.93], [-6.121, 4.408, -6.914], [-1.553, 1.06, -6.902], [-7.707, 5.417, -6.882], [-4.598, 6.546, -5.386], [-6.142, 3.282, -5.384], [-1.544, 6.523, -5.393], [-3.087, 3.264, -5.421], [-7.701, 6.538, -5.369], [-6.157, 7.614, -5.38], [-1.55, 2.176, -5.384], [-0.009, 3.263, -5.401], [-6.157, 4.354, -3.848], [-4.618, 5.442, -3.848], [-3.079, 4.354, -3.848], [-1.539, 5.442, -3.848], [-9.236, 4.354, -3.848], [-7.696, 5.442, -3.848], [0.0, 4.354, -3.848], [-1.539, 1.088, -3.848], [-4.618, 6.531, -2.309], [-6.157, 3.265, -2.309], [-4.618, 2.177, -2.309], [-3.079, 3.265, -2.309], [-7.696, 6.531, -2.309], [-6.157, 7.619, -2.309], [-1.539, 2.177, -2.309], [0.0, 3.265, -2.309], [-6.157, 4.354, -0.77], [-4.618, 5.442, -0.77], [-3.079, 4.354, -0.77], [-1.539, 5.442, -0.77], [-6.157, 8.708, -0.77], [-7.696, 5.442, -0.77], [0.0, 4.354, -0.77], [-1.539, 1.088, -0.77], [-4.618, 6.531, 0.77], [-6.157, 3.265, 0.77], [-4.618, 2.177, 0.77], [-3.079, 3.265, 0.77], [-7.696, 6.531, 0.77], [-6.157, 7.619, 0.77], [-1.539, 2.177, 0.77], [0.0, 3.265, 0.77], [-6.157, 4.354, 2.309], [-4.618, 5.442, 2.309], [-3.079, 4.354, 2.309], [-1.539, 5.442, 2.309], [-9.236, 4.354, 2.309], [-7.696, 5.442, 2.309], [0.0, 4.354, 2.309], [-1.539, 1.088, 2.309], [-4.618, 6.531, 3.848], [-6.157, 3.265, 3.848], [-4.618, 2.177, 3.848], [-3.079, 3.265, 3.848], [-7.696, 6.531, 3.848], [-6.157, 7.619, 3.848], [-1.539, 2.177, 3.848], [0.0, 3.265, 3.848], [-6.156, 4.375, 5.374], [-4.609, 5.459, 5.418], [-3.082, 4.36, 5.368], [-1.541, 5.432, 5.368], [-9.232, 4.336, 5.4], [-7.709, 5.438, 5.392], [-0.001, 4.344, 5.39], [-1.536, 1.072, 5.402], [-4.664, 2.223, 6.852], [-1.566, 2.167, 6.917], [-3.098, 3.235, 6.887], [-7.665, 6.488, 6.938], [-6.151, 7.582, 6.938], [-6.158, 3.32, 6.916], [-4.584, 6.539, 6.997], [0.007, 3.224, 6.979], [-1.639, 5.448, 8.278], [-0.053, 4.579, 8.342], [-3.11, 4.337, 8.389], [-1.543, 1.083, 8.489], [-6.101, 4.44, 8.469], [-7.688, 5.415, 8.537], [-4.573, 5.505, 8.592], [-6.2, 8.47, 8.606], [-0.047, 2.312, 9.416], [-1.741, 6.043, 10.046], [-4.106, 7.195, 10.355], [-4.386, 4.133, 10.799], [-6.812, 6.525, 10.903], [0.693, 5.203, 10.963], [-1.671, 3.678, 10.977], [-8.886, 4.811, 11.163], [-4.914, 5.888, 12.748], [-2.111, 5.647, 12.798], [-2.92, 2.847, 12.841], [-0.068, 2.592, 12.878], [2.165, 4.17, 12.977], [-7.167, 4.179, 13.056], [-1.667, 3.741, 14.725], [-3.684, 6.601, 14.786], [0.359, 0.811, 14.828], [0.572, 5.32, 14.785], [-4.52, 3.898, 14.752], [-6.574, 6.722, 14.838], [-2.108, 5.563, 16.678], [-7.251, 4.106, 16.678], [-0.101, 2.673, 16.681], [-2.848, 2.897, 16.675], [-4.87, 5.778, 16.719], [2.269, 4.322, 16.72], [-4.564, 3.827, 17.959], [-6.627, 6.734, 17.961], [0.557, 5.301, 17.954], [-1.17, 6.236, 19.225], [-6.292, 4.785, 19.203], [0.855, 3.334, 19.212], [-1.898, 3.562, 19.246], [-3.923, 6.454, 19.241], [0.162, 0.653, 19.239], [-4.592, 3.81, 21.124], [-6.667, 6.724, 21.084], [0.501, 5.248, 21.122], [-2.338, 5.419, 21.176], [-7.468, 3.961, 21.122], [-0.338, 2.48, 21.155]]}, "structure_relaxed_in_r2scan": {"lattice_angstrom": [[3.079, 4.354, 0.0], [-9.236, 4.354, 0.0], [5.349, 0.279, 35.443]], "species": ["Si", "Hf", "Si", "Hf", "Hf", "Si", "Hf", "Hf", "Si", "Si", "Si", "Hf", "C", "Si", "C", "C", "Si", "C", "Si", "Si", "Si", "C", "Si", "C", "Si", "Si", "C", "C", "Si", "C", "Si", "C", "Si", "C", "Si", "C", "Si", "C", "Si", "C", "Si", "C", "Si", "C", "Si", "C", "Si", "C", "Si", "C", "Si", "C", "Si", "C", "Si", "C", "Si", "C", "Si", "C", "Si", "C", "Si", "C", "Si", "C", "Si", "C", "Si", "C", "Si", "C", "Si", "C", "Si", "C", "Si", "C", "Si", "C", "Si", "C", "Si", "C", "Si", "C", "Si", "C", "Si", "C", "Si", "C", "Si", "Si", "C", "Si", "C", "C", "Si", "C", "C", "Si", "Si", "C", "Si", "C", "C", "Si", "Hf", "Si", "Hf", "Hf", "Hf", "Hf", "Si", "Si", "Si", "Hf", "Si", "Hf", "Si", "Hf", "Si", "Si", "Si", "Hf", "Hf", "Hf", "Hf", "Hf", "Hf", "Si", "Si", "Si", "Cu", "Cu", "Cu", "Si", "Si", "Si", "Hf", "Hf", "Hf", "Hf", "Hf", "Hf", "Si", "Si", "Si"], "cartesian_positions_angstrom": [[0.728, 4.594, -12.464], [-2.127, 4.614, -12.484], [-4.458, 3.052, -12.43], [-0.07, 1.886, -12.452], [-4.181, 7.645, -12.371], [-6.402, 6.061, -12.304], [-2.907, 2.096, -10.613], [2.316, 3.725, -10.497], [-2.749, 6.228, -10.499], [-7.715, 5.267, -10.485], [-0.424, 3.743, -10.386], [-4.973, 4.553, -10.306], [-3.104, 3.21, -8.562], [-4.553, 6.655, -8.474], [-0.002, 3.204, -8.5], [-6.176, 7.621, -8.43], [-1.504, 2.093, -8.443], [-6.111, 3.423, -8.416], [-7.674, 6.503, -8.374], [-4.687, 2.267, -8.382], [-3.087, 4.326, -7.006], [-4.577, 5.483, -6.928], [-0.009, 4.34, -6.972], [-1.554, 5.403, -6.961], [3.072, 4.332, -6.92], [-6.12, 4.416, -6.898], [-1.546, 1.054, -6.899], [-7.706, 5.425, -6.88], [-4.594, 6.544, -5.386], [-6.142, 3.283, -5.374], [-1.545, 6.525, -5.398], [-3.086, 3.26, -5.415], [-7.7, 6.544, -5.37], [-6.152, 7.613, -5.372], [-1.55, 2.174, -5.391], [-0.011, 3.265, -5.402], [-6.157, 4.354, -3.848], [-4.618, 5.442, -3.848], [-3.079, 4.354, -3.848], [-1.539, 5.442, -3.848], [-9.236, 4.354, -3.848], [-7.696, 5.442, -3.848], [0.0, 4.354, -3.848], [-1.539, 1.088, -3.848], [-4.618, 6.531, -2.309], [-6.157, 3.265, -2.309], [-4.618, 2.177, -2.309], [-3.079, 3.265, -2.309], [-7.696, 6.531, -2.309], [-6.157, 7.619, -2.309], [-1.539, 2.177, -2.309], [0.0, 3.265, -2.309], [-6.157, 4.354, -0.77], [-4.618, 5.442, -0.77], [-3.079, 4.354, -0.77], [-1.539, 5.442, -0.77], [-6.157, 8.708, -0.77], [-7.696, 5.442, -0.77], [0.0, 4.354, -0.77], [-1.539, 1.088, -0.77], [-4.618, 6.531, 0.77], [-6.157, 3.265, 0.77], [-4.618, 2.177, 0.77], [-3.079, 3.265, 0.77], [-7.696, 6.531, 0.77], [-6.157, 7.619, 0.77], [-1.539, 2.177, 0.77], [0.0, 3.265, 0.77], [-6.157, 4.354, 2.309], [-4.618, 5.442, 2.309], [-3.079, 4.354, 2.309], [-1.539, 5.442, 2.309], [-9.236, 4.354, 2.309], [-7.696, 5.442, 2.309], [0.0, 4.354, 2.309], [-1.539, 1.088, 2.309], [-4.618, 6.531, 3.848], [-6.157, 3.265, 3.848], [-4.618, 2.177, 3.848], [-3.079, 3.265, 3.848], [-7.696, 6.531, 3.848], [-6.157, 7.619, 3.848], [-1.539, 2.177, 3.848], [0.0, 3.265, 3.848], [-6.156, 4.372, 5.381], [-4.609, 5.458, 5.42], [-3.085, 4.359, 5.376], [-1.545, 5.436, 5.374], [-9.232, 4.335, 5.399], [-7.706, 5.436, 5.386], [-0.004, 4.348, 5.388], [-1.536, 1.074, 5.394], [-4.664, 2.216, 6.868], [-1.568, 2.172, 6.912], [-3.104, 3.239, 6.894], [-7.67, 6.491, 6.932], [-6.152, 7.582, 6.929], [-6.158, 3.322, 6.927], [-4.584, 6.54, 7.002], [0.007, 3.233, 6.959], [-1.624, 5.429, 8.292], [-0.035, 4.555, 8.353], [-3.096, 4.33, 8.41], [-1.542, 1.084, 8.466], [-6.097, 4.444, 8.482], [-7.682, 5.438, 8.53], [-4.564, 5.525, 8.618], [-6.201, 8.435, 8.611], [-0.063, 2.288, 9.403], [-1.658, 6.06, 10.046], [-4.05, 7.163, 10.379], [-4.4, 4.158, 10.76], [-6.785, 6.568, 10.777], [0.705, 5.202, 10.997], [-1.664, 3.675, 10.959], [-8.868, 4.828, 11.172], [-4.912, 5.893, 12.722], [-2.128, 5.65, 12.786], [-2.93, 2.86, 12.812], [-0.086, 2.604, 12.885], [2.16, 4.156, 12.956], [-7.17, 4.185, 13.031], [-1.667, 3.755, 14.732], [-3.682, 6.612, 14.778], [0.368, 0.819, 14.828], [0.583, 5.335, 14.773], [-4.514, 3.915, 14.728], [-6.568, 6.729, 14.824], [-2.114, 5.564, 16.681], [-7.261, 4.105, 16.668], [-0.102, 2.681, 16.668], [-2.856, 2.89, 16.668], [-4.88, 5.781, 16.701], [2.259, 4.336, 16.708], [-4.558, 3.84, 17.941], [-6.625, 6.746, 17.944], [0.556, 5.307, 17.968], [-1.164, 6.26, 19.228], [-6.285, 4.796, 19.184], [0.864, 3.341, 19.209], [-1.894, 3.582, 19.237], [-3.922, 6.464, 19.242], [0.16, 0.655, 19.226], [-4.608, 3.82, 21.121], [-6.672, 6.724, 21.07], [0.482, 5.237, 21.138], [-2.345, 5.422, 21.174], [-7.466, 3.968, 21.094], [-0.349, 2.473, 21.142]]}}], "notes_on_the_results": {"notes": ["at electron barriers under 0.02 eV the Fermi level is inside r²SCAN's own conduction band, whose electrons may hold the barrier up", "the search could add or remove atoms at the chemical potentials given, as if from a reservoir, and the interface energy includes what that gained; had the two crystals been their only source, with pure elements left over, the same cells would give 3.20 J/m², or less if those elements reacted in turn"]}, "run_times": ["structure search with the learned potential PET-MAD (149 atoms): 659 s on 16 vCPUs (AMD EPYC).", "r²SCAN relaxation in our DFT code (149 atoms): 187 s on 16 vCPUs (AMD EPYC).", "r²SCAN single point in our DFT code (149 atoms): 619 s on 16 vCPUs (AMD EPYC)."]}